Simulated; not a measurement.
{"formula": "Bi2Ir2O7", "space_group": "Fd-3m", "property": "dilute substitutional solute", "of": {"solute": "Cu"}, "method": {"name": "r²SCAN supercell, relaxed in a fixed cell and corrected for its strain", "program": "dft", "known_error": "In pure non-magnetic metals, plain r²SCAN missed 22 measured heats of solution by 0.13 eV on average and up to 0.5, 32 changes of volume by 0.6 Å³ and up to 3.8, with transition metals' the worst, and 18 bindings with a vacancy by 0.07 eV and up to 0.2, and all three heats at saturation were 0.3 to 0.7 eV too high; no compound was checked."}, "notes": ["One atom of Cu took the place of one of Bi or Ir or O in a supercell of 88 atoms that repeats every 10.3 Å, and the atoms were relaxed in the fixed cell. Each of four unlike sites was calculated.", "An element's sites are numbered in the order in which the structure lists them.", "The values leave out spin–orbit coupling."], "values": {"replaces": "Bi", "heat_of_solution_from_its_element_eV": -1.01, "chemical_potential_of_the_replaced_atom_for_that_heat_from_its_element_eV": -1.61, "heat_of_solution_at_saturation_eV": -0.48, "change_of_volume_Å3_per_solute_atom": -9.2}, "structure": {"origin_choice": 2, "cell": {"a": 10.333}, "sites": [["Bi", "16c", 0, 0, 0], ["Ir", "16d", 0.5, 0.5, 0.5], ["O", "8a", 0.125, 0.125, 0.125], ["O", "48f", 0.4191, 0.125, 0.125]], "relaxed_in": "r²SCAN", "starting_structure": "a calculated one from the Materials Project"}, "ground_state": {"method": "r²SCAN", "program": "dft", "energy_above_hull_meV_per_atom": 0, "magnetic_order": "none"}, "notes_on_the_results": {"notes": ["Its heat of solution on Bi is −1.01 eV, counted from fcc Cu (space group Fm-3m), so dissolving it gives off heat. That is for the growth of the host that favours the solute most, with a chemical potential, counted from the element at 0 K, of −1.61 eV for Bi, in equilibrium with O₂ gas at 1000 K and 1 bar and solid IrO₂ from the Materials Project. The heat would be 0.33 eV on Ir, 2.75 eV on O1 and 3.83 eV on O2, in the growth that favours each. So those differences needn't be site preferences. The Cu prefers the site of Bi to that of Ir by 1.39 eV where the host is grown poorest in Bi, the site of Bi to that of Ir by 1.29 eV where it is poorest in Ir, and the site of Bi to that of Ir by 1.47 eV where it is poorest in O. At saturation the heat on Bi is −0.48 eV, with chemical potentials, counted from the elements at 0 K, of −0.52 eV for Cu and −1.61 eV for Bi, in equilibrium with O₂ gas at 1000 K and 1 bar, solid IrO₂ from the Materials Project and solid Bi₂CuO₄ from the Materials Project. With little or no cost even then, it may dissolve far beyond the dilute limit, or form a compound that isn't listed.", "With the Cu on Bi, relaxing moves the nearest atoms: 8 O by between 0.41 Å inwards and 0.11 Å outwards. The Cu stays on the site, and as nearest neighbours has 8 O at 1.82 to 2.64 Å. By the cell's stress and the host's bulk modulus, each atom of Cu would shrink the crystal by 9.2 Å³, or 74% of a mean atom's volume. For the fixed cell's strain, 0.03 eV has been taken off its energy there. For a large misfit, larger cells changed the heats by up to 0.2 eV in our three tests, and may change them by more. The Cu has next to no moment.", "On Ir the Cu would change the volume by −0.7 Å³, has a moment of 0.77 μB, and has 6 O at 2.06 Å. On O1 it would change the volume by +4.0 Å³, ends 2.23 Å off the site, has next to no moment, and has 3 O at 2.13 Å. On O2 it would change the volume by +12.1 Å³, ends 0.62 Å off the site, has next to no moment, and has 2 Ir at 2.30 Å, 2 O at 2.36 to 2.42 Å and 1 Bi at 2.51 Å.", "No site between the atoms was calculated. Each cell was relaxed again after the Cu had been pushed 0.3 Å off its place, so that no symmetry could hold it. That lowered the cell's energy by 2.80 eV for the lone Cu on O1 and 0.05 eV for the lone Cu on O2, and the results above are for those forms. A lower form may still have been missed. Zero-point motion and the entropy of vibrations are left out."]}, "run_times": {"this_property": ["Choice of a supercell: 1 s on 16 vCPUs (AMD EPYC).", "r²SCAN single point (22 atoms, 8×8×8 k-mesh): 7 s on 16 vCPUs (AMD EPYC).", "r²SCAN single point, 14 runs: from 7 s (22 atoms, 8×8×8 k-mesh) to 8.3 min (88 atoms, 128 k-points) on 16 vCPUs (AMD EPYC), summing to 34 min.", "r²SCAN relaxation in a fixed cell, 15 runs (88 atoms, 3×3×3 k-mesh): from 32 s (5 steps) to 7.5 min (spin-polarised, 6 steps) on 16 vCPUs (AMD EPYC), summing to 34 min.", "Together these used 18 vCPU-hours.", "Its runs, timed or not, include those on the perfect crystal, but not any shared ones behind its elements' energies and its competing phases."]}}